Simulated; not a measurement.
{"formula": "Mg3Rh2PtIn3", "space_group": "P-62m", "property": "orbital make-up of the electronic states", "method": {"name": "r²SCAN, with Löwdin's projections of the states", "program": "our DFT code", "known_error": "In our tests on 61 crystals, our DFT code and VASP agreed within 0.05 eV on a centre and 1 point on a share nine times in ten, but another choice of orbitals often changes a share by 10 to 60% of itself, and typically moves a centre by 0.1 eV, or by 0.3 for an early metal's d and 0.7 for a metal's p."}, "notes": ["Our DFT code projects the states on free atoms' orbitals, made orthogonal by Löwdin's method, and our own script averages over energy, so counts and shares are approximate.", "A shell's centre is the mean energy of the middle 80% of its filled states, over all its element's atoms, and its marks are the means around their 10% and 90% points. Its count includes its share of the bonds, so a formally empty shell has one too.", "Energies are from the Fermi level, and states are counted down to −12 eV, or −17 for In 5s and In 5p. A shell may have gaps between its marks, so its centre is a mean and needn't be a level. Weight in a distant band can pull a mark far out, and the centre too.", "Densities of states are of both spins, and are converged to about 5%, except beside narrow peaks and in dips. Those at the Fermi level are averaged over about 0.1 eV, so beside a steep edge they take in its tail.", "The rest of the states lies in shells that aren't named, such as most elements' outer s, or in no orbital, as between the atoms. Most metals' empty p shells aren't projected on, so their neighbours' counts and shares take in part of that weight.", "These states are calculated without spin–orbit coupling, which would split In 5p and Pt 5d."], "structure": {"cell": {"a": 7.589, "c": 3.19}, "sites": [["Mg", "3f", 0.2786, 0, 0], ["Rh", "2c", "1/3", "2/3", 0], ["Pt", "1b", 0, 0, 0.5], ["In", "3g", 0.6152, 0, 0.5]], "relaxed_in": "r²SCAN", "starting_structure": "a calculated one from the Alexandria database"}, "values": {"filled_shells": {"Rh 4d": {"electrons_per_atom": 8.6, "centre_eV": -2.18, "lower_mark_eV": -3.7, "upper_mark_eV": -1.0}, "Pt 5d": {"electrons_per_atom": 9.4, "centre_eV": -3.48, "lower_mark_eV": -4.6, "upper_mark_eV": -2.2}, "In 5s": {"electrons_per_atom": 1.3, "centre_eV": -6.13, "lower_mark_eV": -8.4, "upper_mark_eV": -2.1}, "In 5p": {"electrons_per_atom": 2.5, "centre_eV": -3.28, "lower_mark_eV": -6.6, "upper_mark_eV": -0.5}}, "states_at_the_fermi_level_per_eV_per_atom": 0.4, "mean_states_per_eV_per_atom_in_ranges_from_the_fermi_level": {"−1.5 to 0 eV": 0.53, "−0.3 to 0 eV": 0.43, "0 to 0.3 eV": 0.45, "0 to 1.5 eV": 0.29}, "shares_at_the_fermi_level_percent": {"In 5p": 38, "Rh 4d": 32, "In 5s": 7, "Pt 5d": 4, "the rest": 18}, "states_at_the_fermi_level_per_eV_per_atom_of_its_element": {"Rh 4d": 0.58, "Pt 5d": 0.16, "In 5s": 0.082, "In 5p": 0.47}}, "ground_state": {"method": "r²SCAN", "program": "our DFT code", "energy_above_hull_meV_per_atom": 64, "magnetic_order": "none"}, "notes_on_the_results": {"notes": ["Within 1.5 eV of the Fermi level the density of states, per eV and atom and averaged over about 0.1 eV, is highest (1.07) at −1.45 eV. Within 1.5 eV of the Fermi level it is lowest (0.16) at +1.40 eV."]}, "run_times": {"this_property": ["Our DFT code, r²SCAN single point with density of states (9 atoms, 396 k-points, 2,100-point k-mesh for the density of states): 22 s on 16 vCPUs (AMD EPYC)."]}}